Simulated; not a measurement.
{"formula": "CuCrTiS4", "space_group": "Ima2", "property": "electric field gradients and quadrupole couplings", "method": {"name": "r²SCAN", "program": "dft", "known_error": "In our tests on 74 crystals, none a known magnet or with a U, 83 quadrupole couplings lay typically 10% from the measured ones, but small ones can be far off, and in four salts with nearly degenerate d orbitals Fe's Mössbauer splittings were mostly 1.6 to 3 times too large."}, "notes": ["The gradients are for atoms at rest. Vzz is the tensor's principal value of largest size. A coupling is the size of eQVzz/h, for the isotope's tabulated quadrupole moment Q (Stone, IAEA, INDC(NDS)-0833, 2021). A site's number counts its element's sites in the structure's order.", "The gradients are those of the magnetic state, whose order, uneven filling of the orbitals or slight distortion can give a site a gradient or an asymmetry that the structure's symmetry forbids. Where it makes a site's atoms differ, the largest is given. An NQR line leaves out the hyperfine field of that order, which would split it.", "The remaining notes are on the crystal's structure and ground state.", "r²SCAN can give a metal moments that are too large, or that the real one lacks, and can choose the wrong order."], "caution": "Some of these results are doubtful; see the notes after them.", "structure": {"cell": {"a": 7.097, "b": 9.894, "c": 6.975}, "sites": [["Cu", "4b", 0.25, 0.1247, 0], ["Cr", "4a", 0, 0, 0.4995], ["Ti", "4b", 0.25, 0.7493, 0.2471], ["S", "4b", 0.25, 0.5047, 0.2339], ["S", "4b", 0.25, 0.5052, 0.7655], ["S", "8c", 0.0103, 0.7444, 0.9993]], "relaxed_in": "r²SCAN", "starting_structure": "a calculated one from the Alexandria database"}, "values": {"sites": {"Cu": {"Vzz_1e21_V_per_m2": -1.37, "asymmetry": 0.64, "Vzz_axis": "along c", "isotope": "63Cu", "quadrupole_coupling_size_MHz": 7.3, "highest_NQR_line_MHz": 3.89}, "Cr": {"Vzz_1e21_V_per_m2": -1.14, "asymmetry": 0.84, "isotope": "53Cr", "quadrupole_coupling_size_MHz": 4.14, "highest_NQR_line_MHz": 2.3}, "Ti": {"Vzz_1e21_V_per_m2": 1.12, "asymmetry": 0.26, "isotope": "49Ti", "quadrupole_coupling_size_MHz": 6.69, "highest_NQR_line_MHz": 1.42}, "S1": {"Vzz_1e21_V_per_m2": -2.76, "asymmetry": 0.3, "isotope": "33S", "quadrupole_coupling_size_MHz": 4.63, "highest_NQR_line_MHz": 2.35}, "S2": {"Vzz_1e21_V_per_m2": -2.66, "asymmetry": 0.31, "isotope": "33S", "quadrupole_coupling_size_MHz": 4.46, "highest_NQR_line_MHz": 2.27}, "S3": {"Vzz_1e21_V_per_m2": 2.0, "asymmetry": 0.94, "isotope": "33S", "quadrupole_coupling_size_MHz": 3.36, "highest_NQR_line_MHz": 1.91}}}, "ground_state": {"method": "r²SCAN", "program": "dft", "energy_above_hull_meV_per_atom": 0, "magnetic_order": "antiferromagnetic"}, "notes_on_the_results": {"notes": ["By Löwdin's projections, Cu's d orbitals hold 9.71 electrons, and dxy + dx²−y² − (dxz + dyz)/2 − dz² is −0.01, with z along the axis of Vzz. These counts move charge from anions to cations, so they compare only between sites with like neighbours, and to about 0.03 electron. A positive imbalance makes Vzz more positive, but uneven p orbitals, which aren't counted, often outweigh it.", "At Cr, Ti, S1, S2 and S3, a coarser mesh of k-points may change the gradient by up to a quarter, or by 0.04 × 10²¹ V/m² where it is small.", "Where the asymmetry is near 1, Vzz's sign and axis say little.", "The remaining notes are on the crystal's structure and ground state.", "The crystal's structure is within 0.1 Å of space group Imma.", "The ground state's bands, in r²SCAN, touch or overlap only slightly, and that functional can close a real gap."]}, "run_times": {"this_property": ["r²SCAN single point with electric field gradients, 2 runs (28 atoms, spin-polarised): 1.7 min (120 k-points) and 2.6 min (216 k-points) on 16 vCPUs (AMD EPYC).", "r²SCAN single point (28 atoms, 192 k-points, spin-polarised): 3.1 min on 16 vCPUs (AMD EPYC).", "Together these used 2.0 vCPU-hours."]}}